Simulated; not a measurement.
{"formula": "Sc6In5Ga", "space_group": "Cmmm", "property": "relaxed structure and formation energy", "method": {"name": "r²SCAN", "program": "dft", "known_error": "On alloys and other crystals with few anions or none in our tests, it missed measured formation enthalpies by 0.05 eV per atom and volumes by 1.5% on average. Its competing phases and elements may have used any of our builds. Put on one zero, their energies agreed within 0.13 meV per atom in nine of ten, but about one magnetic run in fifty ended in another state."}, "notes": ["A learned potential took the relaxation's first steps, and DFT finished it. No distortion of lower symmetry was looked for, except any that an order of spins or orbitals brings, so the crystal may be unstable against one.", "The hull is built from a list of measured and predicted phases of these elements, in the same method. Most of those were relaxed by a learned potential and then loosely by DFT, which in a few left the potential's cell as it was.", "In our tests the cohesive energies of 22 transition metals missed by 0.4 eV per atom on average, and a compound carries its elements' errors in proportion.", "The states at the Fermi level are averaged over about 0.1 eV.", "A label such as Sc1 counts that element's sites, in the structure's order.", "The formation energy is relative to hcp Sc (ferromagnetic in r²SCAN, unlike the real metal; the moments lower that metal by about 40 meV per Sc atom), tetragonal In and α-Ga.", "Our list of phases has no other structure of this formula, so none was compared.", "r²SCAN can give a metal moments that are too large, or that the real one lacks, and can choose the wrong order."], "values": {"formation_energy_eV_per_atom": -0.556, "energy_above_hull_meV_per_atom": 22, "cohesive_energy_eV_per_atom": 3.81, "band_gap_eV": 0.0, "states_at_fermi_level_per_eV_per_atom": 0.56, "unenhanced_sommerfeld_coefficient_mJ_per_K2_per_mol_of_atoms": 1.31, "density_g_per_cm3": 5.83, "volume_Å3_per_atom": 21.69, "magnetic_order": "antiferromagnetic", "kind_of_order_is_decided_in_this_method": true, "net_moment_μB_per_formula_unit": 0.0, "dimensions_of_bonding": 3, "is_polar": false, "nearest_neighbours_Å": {"Sc–In": 3.05, "Sc–Ga": 3.06}, "neighbours": {"Sc1": "6 In (2 at 3.05 and 4 at 3.16 Å), 2 Ga at 3.06 Å and 4 Sc at 3.15 Å [cuboctahedron]", "Sc2": "1 Ga at 3.06 Å, 7 In at 3.08 to 3.16 Å and 4 Sc (2 at 3.15 and 2 at 3.22 Å) [cuboctahedron]", "In1": "8 Sc (4 at 3.11 and 4 at 3.16 Å) and 4 In at 3.17 Å [cuboctahedron]", "In2": "8 Sc (4 at 3.13 and 4 at 3.16 Å) and 4 In (2 at 3.17 and 2 at 3.18 Å) [cuboctahedron]", "In3": "8 Sc (2 at 3.05, 4 at 3.08 and 2 at 3.11 Å), 2 Ga at 3.17 Å and 2 In at 3.18 Å [cuboctahedron]", "Ga": "8 Sc at 3.06 Å and 4 In at 3.17 Å [cuboctahedron]"}, "lowest_mixture_of_other_formulas": [{"formula": "ScIn", "space_group": "P4/mmm", "share_of_atoms": 0.833, "formation_energy_eV_per_atom": -0.556, "structure_is_from": "the Materials Project"}, {"formula": "ScGa", "space_group": "Cmcm", "share_of_atoms": 0.167, "formation_energy_eV_per_atom": -0.683, "structure_is_from": "the Materials Project"}], "energy_above_that_mixture_meV_per_atom": 22}, "structure": {"cell": {"a": 4.488, "b": 13.485, "c": 8.601}, "sites": [["Sc", "4k", 0, 0, 0.2589], ["Sc", "8n", 0, 0.3356, 0.2544], ["In", "2b", 0.5, 0, 0], ["In", "4i", 0, 0.1665, 0], ["In", "4j", 0, 0.1663, 0.5], ["Ga", "2c", 0.5, 0, 0.5]], "relaxed_in": "r²SCAN", "before_relaxation": {"source": "a calculated one from the Alexandria database", "space_group": "Cmmm", "cell": {"a": 4.505, "b": 13.504, "c": 8.645}, "sites": [["Sc", "4k", 0, 0, 0.2597], ["Sc", "8n", 0, 0.3358, 0.255], ["In", "2b", 0.5, 0, 0], ["In", "4i", 0, 0.1665, 0], ["In", "4j", 0, 0.1662, 0.5], ["Ga", "2c", 0.5, 0, 0.5]]}}, "run_times": {"relaxation_and_ground_state": ["The learned potential PET-MAD, first guess at the structure, which DFT may not use (12 atoms): 14 s on 4 vCPUs (AMD EPYC).", "r²SCAN single point, 2 runs (12 atoms): 15 s (162 k-points, light settings) and 16 s (45 k-points, spin-polarised) on 4 vCPUs (AMD EPYC).", "r²SCAN single point, 38 runs (spin-polarised): from 9 s (12 atoms, 162 k-points, light settings) to 59 s (24 atoms, 180 k-points) on 16 vCPUs (AMD EPYC), summing to 13 min.", "r²SCAN relaxation, 3 runs (spin-polarised): from 26 s (12 atoms, 144 k-points, 6 steps) to 65 s (24 atoms, 72 k-points, 5 steps) on 16 vCPUs (AMD EPYC), summing to 2.4 min.", "r²SCAN single point with band energies (12 atoms, 400 k-points, bands at 166 k-points, spin-polarised): 54 s on 16 vCPUs (AMD EPYC).", "Together these used 4.5 vCPU-hours."]}}